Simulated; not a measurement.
{"formula": "La2ScSnC", "space_group": "P4/mmm", "property": "relaxed structure and formation energy", "method": {"name": "r²SCAN", "program": "dft", "known_error": "On alloys and other crystals with few anions or none in our tests, it missed measured formation enthalpies by 0.05 eV per atom and volumes by 1.5% on average. Its competing phases and elements may have used any of our builds. Put on one zero, their energies agreed within 0.13 meV per atom in nine of ten, but about one magnetic run in fifty ended in another state."}, "notes": ["A learned potential took the relaxation's first steps, and DFT finished it. No distortion of lower symmetry was looked for, except any that an order of spins or orbitals brings, so the crystal may be unstable against one.", "The values with spin–orbit coupling rest on a further run, with no atom moved. All the others leave it out.", "The hull is built from a list of measured and predicted phases of these elements, in the same method. Most of those were relaxed by a learned potential and then loosely by DFT, which in a few left the potential's cell as it was.", "In our tests the cohesive energies of 22 transition metals missed by 0.4 eV per atom on average, and a compound carries its elements' errors in proportion.", "The states at the Fermi level are averaged over about 0.1 eV.", "Our list of phases has no other structure of this formula, so none was compared.", "r²SCAN puts grey tin, the reference for Sn, about 0.1 eV per atom too far below white tin, the metal (against the real difference in Mehl et al., arXiv:2010.07168). So a metal's formation energy can be about 0.1 eV too high for each Sn atom, as our fit to measured intermetallics also finds, with a wide scatter. That changes its energy above the hull only where elemental Sn is a competing phase."], "structure": {"cell": {"a": 5.25, "c": 4.615}, "sites": [["La", "2e", 0, 0.5, 0.5], ["Sc", "1a", 0, 0, 0], ["Sn", "1c", 0.5, 0.5, 0], ["C", "1b", 0, 0, 0.5]], "relaxed_in": "r²SCAN", "before_relaxation": {"source": "a calculated one from the Alexandria database", "space_group": "P4/mmm", "cell": {"a": 5.24, "c": 4.627}, "sites": [["La", "2e", 0, 0.5, 0.5], ["Sc", "1a", 0, 0, 0], ["Sn", "1c", 0.5, 0.5, 0], ["C", "1b", 0, 0, 0.5]]}}, "values": {"formation_energy_eV_per_atom": -0.619, "energy_above_hull_meV_per_atom": 92, "cohesive_energy_eV_per_atom": 5.17, "band_gap_eV": 0.0, "states_at_fermi_level_per_eV_per_atom": 0.64, "unenhanced_sommerfeld_coefficient_mJ_per_K2_per_mol_of_atoms": 1.5, "density_g_per_cm3": 5.92, "volume_Å3_per_atom": 25.45, "magnetic_order": "none", "formation_energy_with_spin_orbit_eV_per_atom": -0.621, "band_gap_with_spin_orbit_eV": 0.0, "states_at_fermi_level_with_spin_orbit_per_eV_per_atom": 0.64, "dimensions_of_bonding": 3, "is_polar": false, "nearest_neighbours_Å": {"Sc–C": 2.31, "La–C": 2.63, "La–Sn": 3.5}, "neighbours": {"La": "2 C at 2.63 Å (180° apart), 4 Sc at 3.50 Å, 4 Sn at 3.50 Å and 4 La at 3.71 Å", "Sc": "2 C at 2.31 Å (180° apart), 8 La at 3.50 Å and 4 Sn at 3.71 Å", "Sn": "8 La at 3.50 Å and 4 Sc at 3.71 Å [cuboctahedron]", "C": "2 Sc at 2.31 Å (180° apart) and 4 La at 2.63 Å [CSc₂La₄ octahedron]"}, "lowest_mixture_of_other_formulas": [{"formula": "La5Sn3", "space_group": "P6_3/mcm", "share_of_atoms": 0.4, "formation_energy_eV_per_atom": -0.832, "structure_is_from": "the Materials Project"}, {"formula": "Sc4C3", "space_group": "I-43d", "share_of_atoms": 0.35, "formation_energy_eV_per_atom": -0.641, "structure_is_from": "the Materials Project"}, {"formula": "La3SnC", "space_group": "Pm-3m", "share_of_atoms": 0.25, "formation_energy_eV_per_atom": -0.616, "structure_is_from": "the Materials Project"}], "energy_above_that_mixture_meV_per_atom": 92}, "notes_on_the_results": {"notes": ["The formation energy is relative to double hcp La, hcp Sc (ferromagnetic in r²SCAN, unlike the real metal; the moments lower that metal by about 40 meV per Sc atom), grey Sn and graphite.", "No lower state came from starting with parallel or opposed spins."]}, "run_times": {"relaxation_and_ground_state": ["The learned potential PET-MAD, first guess at the structure, which DFT may not use (5 atoms): 9 s on 4 vCPUs (AMD EPYC).", "r²SCAN single point, 11 runs: from 6 s (5 atoms, 250 k-points, light settings) to 20 s (10 atoms, 128 k-points, spin-polarised, light settings) on 4 vCPUs, summing to 2.1 min.", "r²SCAN relaxation (5 atoms, 288 k-points, 5 steps): 14 s on 4 vCPUs (AMD EPYC).", "r²SCAN single point with band energies (5 atoms, 360 k-points, bands at 165 k-points): 11 s on 4 vCPUs (AMD EPYC).", "r²SCAN single point with density of states (5 atoms, 224 k-points, 1,792-point k-mesh for the density of states): 12 s on 4 vCPUs (AMD EPYC).", "r²SCAN+SOC single point with density of states (5 atoms, 224 k-points, 1,792-point k-mesh for the density of states): 16 s on 16 vCPUs (AMD EPYC).", "Together these used 16 vCPU-minutes."]}}